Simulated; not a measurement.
{"formula": "Sc2SiO5", "space_group": "C2/c", "property": "Seebeck coefficient against doping and temperature", "of": {"carriers": "electrons"}, "method": {"name": "Boltzmann equation at a constant relaxation time, on HSE06's bands with spin–orbit coupling, as our own script fitted them to its levels and r²SCAN's", "program": "The DFT code and BoltzTraP2 26.3.1", "known_error": "In our only tests with gaps over 1 eV in r²SCAN, on three oxides and TiCoSb, whose gaps reach 2.2 eV, it fell short of all 14 measured coefficients, typically by a third. Our checks add no k-points between the lines that a note describes, so a value can occasionally be off by several times what they show, above all where many bands cross near an edge, as in a supercell."}, "notes": ["Each mass is that of one parabolic band with as many electrons and the same conductivity or Seebeck coefficient.", "While one sign of carrier conducts, the coefficient depends on how the relaxation time changes with energy, and not on its length. The second set of values has scattering in proportion to the density of states, which in doped crystals missed measurements by more, nearly always falling short, and sometimes had the wrong sign.", "The highest power factor is sought among the dopings of 10¹⁷ to 10²¹ per cm³ that give the coefficient the carriers' own sign, and leave the Fermi level within 0.5 eV of the gap.", "Doping only moves the Fermi level in the static crystal's bands, which is crude at 10²¹ per cm³. Phonon drag and polarons are left out, and whether the crystal can be so doped or so heated isn't calculated.", "The remaining notes are on the crystal's structure and ground state.", "The gap in r²SCAN is typically 20 to 30% too narrow, by our tests."], "caution": "Some of these results are doubtful; see the notes after them.", "structure": {"cell": {"a": 13.664, "b": 6.426, "c": 9.966, "beta": 121.01}, "sites": [["Sc", "8f", 0.0452, 0.2455, 0.4872], ["Sc", "8f", 0.1409, 0.1172, 0.8445], ["Si", "8f", 0.1812, 0.4024, 0.309], ["O", "8f", 0.0137, 0.0956, 0.8927], ["O", "8f", 0.0814, 0.4718, 0.1346], ["O", "8f", 0.1294, 0.2046, 0.3549], ["O", "8f", 0.2021, 0.156, 0.6878], ["O", "8f", 0.2025, 0.4164, 0.934]], "relaxed_in": "r²SCAN", "starting_structure": "a calculated one from the Materials Project"}, "values": {"net_doping_per_cm3": [1e+18, 1e+19, 1e+20, 1e+21], "seebeck_coefficient_microvolt_per_K": {"300 K": [-681, -483, -285, -92], "600 K": [-737, -538, -340, -143], "900 K": [-769, -571, -373, -175]}, "seebeck_coefficient_with_scattering_by_density_of_states_microvolt_per_K": {"300 K": [-666, -467, -269, -71], "600 K": [-715, -516, -318, -118], "900 K": [-747, -549, -350, -151]}, "seebeck_coefficient_by_axis_microvolt_per_K": {"best conducting": {"300 K": [-678, -480, -281, -94], "600 K": [-742, -544, -346, -151], "900 K": [-779, -580, -382, -186]}, "second": {"300 K": [-683, -485, -287, -85], "600 K": [-724, -525, -326, -124], "900 K": [-749, -550, -352, -149]}, "third": {"300 K": [null, null, null, -172], "600 K": [-823, -625, -427, -231], "900 K": [-842, -643, -444, -241]}}, "conductivity_over_relaxation_time_1e18_per_ohm_m_s": {"300 K": [0.008, 0.08, 0.79, 6.9], "600 K": [0.0062, 0.062, 0.61, 5.3], "900 K": [0.0048, 0.048, 0.47, 4.2]}, "conductivity_over_relaxation_time_by_axis_1e18_per_ohm_m_s": {"best conducting": {"300 K": [0.012, 0.12, 1.2, 10], "600 K": [0.0093, 0.093, 0.92, 8.1], "900 K": [0.0074, 0.074, 0.73, 6.7]}, "second": {"300 K": [0.012, 0.12, 1.2, 9.9], "600 K": [0.0087, 0.086, 0.85, 7.1], "900 K": [0.0062, 0.062, 0.61, 5.1]}, "third": {"300 K": [null, null, null, 0.58], "600 K": [0.00071, 0.0072, 0.072, 0.82], "900 K": [0.00081, 0.0081, 0.081, 0.86]}}, "fermi_level_above_the_conduction_band_bottom_eV": {"300 K": [-0.15, -0.09, -0.03, 0.06], "600 K": [-0.35, -0.23, -0.11, 0.03], "900 K": [-0.57, -0.39, -0.21, -0.01]}, "conductivity_mass_in_electron_masses": {"300 K": [3.5, 3.5, 3.6, 4.1], "600 K": [4.5, 4.5, 4.6, 5.3], "900 K": [5.9, 5.9, 5.9, 6.7]}, "seebeck_mass_in_electron_masses": {"300 K": [4.3, 4.3, 4.2, 3.3], "600 K": [3.3, 3.3, 3.2, 2.8], "900 K": [2.8, 2.8, 2.8, 2.6]}, "highest_power_factor_over_relaxation_time_1e10_W_per_m_K2_s": {"300 K": 8.5, "600 K": 12, "900 K": 13}, "doping_at_that_power_factor_per_cm3": {"300 K": 4e+20, "600 K": 6e+20, "900 K": 8e+20}, "seebeck_coefficient_at_that_power_factor_microvolt_per_K": {"300 K": -176, "600 K": -188, "900 K": -191}, "gap_of_these_bands_eV": 6.42}, "ground_state": {"method": "r²SCAN", "program": "dft", "energy_above_hull_meV_per_atom": 15, "magnetic_order": "none"}, "notes_on_the_results": {"notes": ["The bands are r²SCAN's, corrected by a fit to HSE06's own levels at 36 k-points. Near the edges the fit misses a point that is left out of it by about 5 meV, on average.", "The bands have a gap of 6.42 eV, against a gap of 5.08 eV in r²SCAN with spin–orbit coupling.", "Within 0.3 eV of their bottom, the conduction bands have minima at the zone-boundary point k = (0.5, 0.5, 0) (one valley). Here k is in the reciprocal axes of the conventional cell. Valleys with a barrier of under 15 meV between them count as one. Where two bands cross, the interpolation can make the crossing look like a valley.", "The sums count the calculated bands' states within 1.2 eV of the band edges, with BoltzTraP2's limit on the Fermi function's argument (fd._FD_XMAX) set to 60. For the second set, our script finds the mean squared velocity at each energy in bins of 0.005 meV, on up to eight randomly shifted k-meshes.", "BoltzTraP2 interpolated the bands from 516 k-points that symmetry leaves distinct, and misses further points near the edges by about 1 meV. The crystal's lattice planes lie up to 8.5 Å apart, so each k-point near a band edge was put on a line of 12 across the zone, at right angles to those planes. As a check, the sums were repeated with lines of half as many, and with a Fourier series that is smoother from one line to the next, each time with other random shifts. That changes the given tables of Seebeck coefficients and conductivities by 4% or less, with a coefficient's size taken as at least 86 μV/K and at most 500. Any that it changes by over 5%, or doesn't give, is null, as is an axis's coefficient wherever its conductivity is. So is any mass or power factor that rests on one, or itself changes by over 10%, or whose best doping isn't settled.", "The values without an axis are for grains of all orientations side by side. In so low a symmetry the axes are the conductivity's principal ones, which are found anew at each doping and temperature. It can conduct under 5% as well along the third as it does at best, so the coefficient there is of little use."]}, "run_times": {"this_property": ["r²SCAN+SOC single point with band energies, 7 runs (32 atoms, 30 k-points): from 22 s (bands at 6 k-points) to 81 s (bands at 50 k-points) on 16 vCPUs (AMD EPYC), summing to 5.4 min.", "Gaussian-process model of a hybrid's correction to the bands, 3 runs: 1 to 2 s each on 4 vCPUs (AMD EPYC), summing to 5 s.", "HSE06+SOC single point with band energies, 5 runs (32 atoms, 12 k-points, bands at 6 k-points, light settings): 76 to 90 s each on 32 vCPUs (AMD EPYC), summing to 6.7 min.", "r²SCAN+SOC single point with band energies, 5 runs (32 atoms, 30 k-points): from 76 s (bands at 61 k-points) to 4.0 min (bands at 60 k-points) on 16 vCPUs (Intel Xeon), summing to 11 min.", "BoltzTraP2, band interpolation and Boltzmann transport, 3 runs (32 atoms, 35 bands): from 49 s (264 irreducible k-points) to 1.9 min (516 irreducible k-points) on 4 vCPUs (AMD EPYC), summing to 3.5 min.", "BoltzTraP2, band interpolation and search for valleys (32 atoms, 35 bands, 219 irreducible k-points): 4 s on 4 vCPUs (AMD EPYC).", "Together these used 8.1 vCPU-hours."]}}